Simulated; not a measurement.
{"formula": "HfV3Ga2N2", "space_group": "P3m1", "property": "electric field gradients and quadrupole couplings", "method": {"name": "r²SCAN", "program": "dft", "known_error": "In our tests on 74 crystals, none a known magnet or with a U, 83 quadrupole couplings lay typically 10% from the measured ones, but small ones can be far off, and in four salts with nearly degenerate d orbitals Fe's Mössbauer splittings were mostly 1.6 to 3 times too large."}, "notes": ["The gradients are for atoms at rest. Vzz is the tensor's principal value of largest size. A coupling is the size of eQVzz/h, for the isotope's tabulated quadrupole moment Q (Stone, IAEA, INDC(NDS)-0833, 2021). A site's number counts its element's sites in the structure's order.", "Spin–orbit coupling is left out, which can move the gradients at and beside Hf. In our tests it moved some heavy elements' by next to nothing, and Bi's in Bi₂Se₃ by over half.", "The gradients are those of the magnetic state, whose order, uneven filling of the orbitals or slight distortion can give a site a gradient or an asymmetry that the structure's symmetry forbids. Where it makes a site's atoms differ, the largest is given. An NQR line leaves out the hyperfine field of that order, which would split it.", "The remaining notes are on the crystal's structure and ground state.", "r²SCAN can give a metal moments that are too large, or that the real one lacks, and can choose the wrong order."], "caution": "The crystal's structure or ground state is in some doubt; see the notes after the results.", "values": {"sites": {"Hf": {"Vzz_1e21_V_per_m2": 9.01, "asymmetry": 0.07, "isotope": "177Hf", "quadrupole_coupling_size_MHz": 734, "highest_NQR_line_MHz": 157}, "V1": {"Vzz_1e21_V_per_m2": -1.34, "asymmetry": 0.16, "isotope": "51V", "quadrupole_coupling_size_MHz": 1.69, "highest_NQR_line_MHz": 0.36}, "V2": {"Vzz_1e21_V_per_m2": -1.35, "asymmetry": 0.12, "isotope": "51V", "quadrupole_coupling_size_MHz": 1.69, "highest_NQR_line_MHz": 0.362}, "V3": {"Vzz_1e21_V_per_m2": -0.8, "asymmetry": 0.18, "isotope": "51V", "quadrupole_coupling_size_MHz": 1.0, "highest_NQR_line_MHz": 0.214}, "Ga1": {"Vzz_1e21_V_per_m2": -14.5, "asymmetry": 0.05, "Vzz_axis": "along c", "isotope": "69Ga", "quadrupole_coupling_size_MHz": 59.8, "highest_NQR_line_MHz": 29.9}, "Ga2": {"Vzz_1e21_V_per_m2": -13.4, "asymmetry": 0.01, "Vzz_axis": "along c", "isotope": "69Ga", "quadrupole_coupling_size_MHz": 55.4, "highest_NQR_line_MHz": 27.7}, "N1": {"Vzz_1e21_V_per_m2": -0.12, "asymmetry": 0.34, "isotope": "14N", "quadrupole_coupling_size_MHz": 0.061, "highest_NQR_line_MHz": 0.051}, "N2": {"Vzz_1e21_V_per_m2": 0.51, "asymmetry": 0.21, "isotope": "14N", "quadrupole_coupling_size_MHz": 0.251, "highest_NQR_line_MHz": 0.202}}}, "structure": {"cell": {"a": 2.998, "c": 13.005}, "sites": [["Hf", "1a", 0, 0, 0], ["V", "1a", 0, 0, 0.3346], ["V", "1b", "1/3", "2/3", 0.4933], ["V", "1b", "1/3", "2/3", 0.8139], ["Ga", "1a", 0, 0, 0.6533], ["Ga", "1b", "1/3", "2/3", 0.1764], ["N", "1c", "2/3", "1/3", 0.4138], ["N", "1c", "2/3", "1/3", 0.8952]], "relaxed_in": "r²SCAN", "starting_structure": "a calculated one from the Open Quantum Materials Database"}, "ground_state": {"method": "r²SCAN", "program": "dft", "energy_above_hull_meV_per_atom": 106, "magnetic_order": "antiferromagnetic", "kind_of_order_is_decided_in_this_method": false}, "notes_on_the_results": {"notes": ["By Löwdin's projections, Ga1's p orbital along the axis of Vzz holds 1.07 electrons, and the two across it 0.67 each on average; Ga2's p orbital along the axis of Vzz holds 1.02 electrons, and the two across it 0.66 each on average. These counts move charge from anions to cations, so they compare only between sites with like neighbours, and to about 0.03 electron. In our tests such counts followed large changes of a gradient, but not always those of about 10%.", "At Hf, V1, V2, V3, N1 and N2, a coarser mesh of k-points may change the gradient by up to a quarter, or by 0.04 × 10²¹ V/m² where it is small.", "The remaining notes are on the crystal's structure and ground state.", "The magnetic order is undecided, since the lowest states are too close to rank with confidence.", "In its magnetic order, a distortion shifts atoms by up to 0.01 Å, which is averaged out in the structure that is given."]}, "run_times": {"this_property": ["r²SCAN single point with electric field gradients, 2 runs (16 atoms, spin-polarised): 2.2 min (432 k-points) and 4.3 min (952 k-points) on 16 vCPUs (AMD EPYC).", "r²SCAN single point (16 atoms, 512 k-points, spin-polarised): 3.6 min on 16 vCPUs (AMD EPYC).", "Together these used 2.7 vCPU-hours."]}}